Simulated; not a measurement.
{"formula": "Zr3Pd4Bi2Sb2", "space_group": "I-42m", "property": "Seebeck coefficient against doping and temperature", "of": {"carriers": "electrons"}, "method": {"name": "Boltzmann equation at a constant relaxation time, on r²SCAN's bands with spin–orbit coupling", "program": "The DFT code and BoltzTraP2 26.3.1", "known_error": "In our tests on 18 doped crystals with gaps under 1 eV in r²SCAN, it missed 76 measured coefficients by 24 μV/K in the median, and nine in ten by under 100."}, "notes": ["BoltzTraP2 interpolated the bands from 195 k-points that symmetry leaves distinct, and misses further points near the edges by about 2 meV.", "In an intermetallic compound of a transition metal, HSE06 can make the gap far too wide.", "Each mass is that of one parabolic band with as many electrons and the same conductivity or Seebeck coefficient. Those are of the electrons alone, and count the undoped crystal's own among them.", "The values without an axis are for grains of all orientations side by side.", "While one sign of carrier conducts, the coefficient depends on how the relaxation time changes with energy, and not on its length. The second set of values has scattering in proportion to the density of states, which in doped crystals missed measurements by more, nearly always falling short, and sometimes had the wrong sign.", "Doping only moves the Fermi level in the static crystal's bands, which is crude at 10²¹ per cm³. Phonon drag and polarons are left out, and whether the crystal can be so doped or so heated isn't calculated."], "caution": "Some of these results are doubtful; see the notes after them.", "values": {"net_doping_per_cm3": [1e+18, 1e+19, 1e+20, 1e+21], "seebeck_coefficient_microvolt_per_K": {"300 K": [-506, -316, -168, -59], "600 K": [-596, -452, -266, -109], "900 K": [-148, -402, -320, -145]}, "seebeck_coefficient_with_scattering_by_density_of_states_microvolt_per_K": {"300 K": [-393, -206, -79, -27], "600 K": [-511, -339, -169, -55], "900 K": [-248, -357, -230, -82]}, "seebeck_coefficient_by_axis_microvolt_per_K": {"a": {"300 K": [-496, -308, -172, -67], "600 K": [-590, -462, -279, -121], "900 K": [-92, -394, -336, -160]}, "c": {"300 K": [-516, -324, -164, -50], "600 K": [-602, -441, -252, -92], "900 K": [-231, -414, -300, -122]}}, "conductivity_over_relaxation_time_1e18_per_ohm_m_s": {"300 K": [0.034, 0.34, 3.2, 34], "600 K": [0.035, 0.33, 3.3, 32], "900 K": [0.23, 0.4, 3.1, 30]}, "conductivity_over_relaxation_time_by_axis_1e18_per_ohm_m_s": {"a": {"300 K": [0.026, 0.26, 2.3, 28], "600 K": [0.027, 0.25, 2.5, 28], "900 K": [0.21, 0.33, 2.6, 26]}, "c": {"300 K": [0.05, 0.5, 5.1, 44], "600 K": [0.051, 0.48, 4.7, 41], "900 K": [0.28, 0.52, 4.2, 36]}}, "undoped_seebeck_coefficient_microvolt_per_K": {"600 K": -70, "900 K": -90}, "undoped_seebeck_coefficient_with_scattering_by_density_of_states_microvolt_per_K": {"600 K": -301, "900 K": -212}, "undoped_seebeck_coefficient_by_axis_microvolt_per_K": {"a": {"600 K": 40, "900 K": -30}, "c": {"600 K": -226, "900 K": -181}}, "undoped_conductivity_over_relaxation_time_1e18_per_ohm_m_s": {"600 K": 0.012, "900 K": 0.22}, "undoped_conductivity_over_relaxation_time_by_axis_1e18_per_ohm_m_s": {"a": {"600 K": 0.011, "900 K": 0.2}, "c": {"600 K": 0.015, "900 K": 0.26}}, "undoped_carriers_of_each_sign_per_cm3": {"600 K": 2.1e+17, "900 K": 4.1e+18}, "fermi_level_above_the_conduction_band_bottom_eV": {"300 K": [-0.08, -0.01, 0.07, 0.24], "600 K": [-0.23, -0.11, 0.02, 0.22], "900 K": [-0.29, -0.22, -0.05, 0.19]}, "conductivity_mass_in_electron_masses": {"300 K": [0.82, 0.83, 0.87, 0.84], "600 K": [0.86, 0.86, 0.86, 0.88], "900 K": [0.89, 0.89, 0.9, 0.95]}, "seebeck_mass_in_electron_masses": {"300 K": [1.1, 1.2, 1.6, 2.0], "600 K": [1.7, 1.7, 1.8, 2.0], "900 K": [1.8, 1.8, 1.9, 1.9]}, "highest_power_factor_over_relaxation_time_1e10_W_per_m_K2_s": {"300 K": 13, "600 K": 38, "900 K": 62}, "doping_at_that_power_factor_per_cm3": {"300 K": 4e+20, "600 K": 7e+20, "900 K": 9e+20}, "seebeck_coefficient_at_that_power_factor_microvolt_per_K": {"300 K": -94, "600 K": -127, "900 K": -153}, "with_a_coefficient_of_at_least_100_microvolt_per_K": {"highest_power_factor_over_relaxation_time_1e10_W_per_m_K2_s": {"300 K": 13}, "doping_at_that_power_factor_per_cm3": {"300 K": 4e+20}, "seebeck_coefficient_at_that_power_factor_microvolt_per_K": {"300 K": -102}}, "gap_of_these_bands_eV": 0.67}, "structure": {"cell": {"a": 6.44, "c": 12.498}, "sites": [["Zr", "2a", 0, 0, 0], ["Zr", "4d", 0, 0.5, 0.25], ["Pd", "8i", 0.2362, 0.2362, 0.1255], ["Bi", "4e", 0, 0, 0.2669], ["Sb", "4c", 0, 0.5, 0]], "relaxed_in": "r²SCAN", "starting_structure": "a calculated one from the Open Quantum Materials Database"}, "ground_state": {"method": "r²SCAN", "program": "dft", "energy_above_hull_meV_per_atom": 10, "magnetic_order": "none"}, "notes_on_the_results": {"notes": ["The undoped crystal's own electrons and holes change the coefficient by 10 μV/K or more up to 10¹⁸ per cm³ at 600 K and up to 10¹⁹ at 900 K, and the second set's often at heavier doping and lower temperature too. Those values hang on the gap, and on giving electrons and holes the same relaxation time. HSE06 gives these bands a gap of 0.78 eV.", "The bands have a gap of 0.67 eV, against a gap of 0.74 eV without spin–orbit coupling.", "Within 0.3 eV of their bottom, the conduction bands have minima at the zone-boundary point k = (0, 0, 1) (one valley), at the zone-boundary point k = (0, 0, 1) (one valley, 0.09 eV higher), at the zone-boundary point k = (0, 0, 1) (one valley, 0.13 eV higher) and at a point near k = (0.14, 0.14, 0) (4 valleys, in one spin–orbit branch, 0.26 eV higher). Here k is in the reciprocal axes of the conventional cell. Valleys with a barrier of under 15 meV between them count as one. Where the coupling parts the spins, a valley that is named for a point may lie beside it.", "The undoped values hang on the gap, and the coefficient above all on the assumption that electrons and holes have the same relaxation time. At 300 K the gap is too wide for the sums to give them.", "The highest power factor is sought among the dopings of 10¹⁷ to 10²¹ per cm³ that give the coefficient the carriers' own sign, and leave the Fermi level within 0.5 eV of the gap. At 300 K its coefficient is under 100 μV/K in size, so the carriers' own conduction of heat would leave a poor thermoelectric.", "The remaining notes are on the crystal's structure and ground state.", "Without spin–orbit coupling, a narrow gap in r²SCAN of a compound of Sb, Te, Hg or Tl can be too wide as well as too narrow."]}, "run_times": {"this_property": ["r²SCAN+SOC single point with band energies, 3 runs (11 atoms, 75 k-points): from 33 s (bands at 20 k-points) to 3.8 min (bands at 103 k-points) on 16 vCPUs (Intel Xeon), summing to 5.7 min.", "BoltzTraP2, band interpolation and Boltzmann transport (11 atoms, 24 bands, 195 irreducible k-points): 6 s on 4 vCPUs (AMD EPYC).", "BoltzTraP2, band interpolation and search for valleys (11 atoms, 24 bands, 195 irreducible k-points): 3 s on 4 vCPUs (AMD EPYC).", "Together these used 92 vCPU-minutes."]}}